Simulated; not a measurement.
{"formula": "Pr2Mn3Cu9As7", "space_group": "P-6", "property": "orbital make-up of the electronic states", "method": {"name": "r²SCAN, with Löwdin's projections of the states", "program": "our DFT code", "known_error": "In our tests on 61 crystals, our DFT code and VASP agreed within 0.05 eV on a centre and 1 point on a share nine times in ten, but another choice of orbitals often changes a share by 10 to 60% of itself, and typically moves a centre by 0.1 eV, or by 0.3 for an early metal's d and 0.7 for a metal's p."}, "notes": ["Our DFT code projects the states on free atoms' orbitals, made orthogonal by Löwdin's method, and our own script averages over energy, so counts and shares are approximate.", "A shell's centre is the mean energy of the middle 80% of its filled states, over all its element's atoms, and its marks are the means around their 10% and 90% points. Its count includes its share of the bonds, so a formally empty shell has one too.", "Energies are from the Fermi level, and states are counted down to −12 eV, or −17 for Pr 5d, As 4s and As 4p. A shell may have gaps between its marks, so its centre is a mean and needn't be a level. Weight in a distant band can pull a mark far out, and the centre too.", "Densities of states are of both spins, and are converged to about 5%, except beside narrow peaks and in dips. Those at the Fermi level are averaged over about 0.1 eV, so beside a steep edge they take in its tail.", "The rest of the states lies in shells that aren't named, such as most elements' outer s, or in no orbital, as between the atoms. Most metals' empty p shells aren't projected on, so their neighbours' counts and shares take in part of that weight.", "The d shell of Pr is wide enough to take in part of the neighbours' states, so its weight in the filled states and at the Fermi level can be too high.", "The remaining notes are on the crystal's structure and ground state.", "Pr is calculated as trivalent, with its 4f electrons held in the core, so their moment and levels are left out. Its PAW file is pslibrary's, regenerated with an added f projector that was set by agreement with VASP.", "A non-collinear magnetic order, of which none was calculated, may be lower.", "r²SCAN can give a metal moments that are too large, or that the real one lacks, and can choose the wrong order."], "caution": "The crystal's structure or ground state is in some doubt; see the notes after the results.", "structure": {"cell": {"a": 9.897, "c": 3.992}, "sites": [["Pr", "1a", 0, 0, 0], ["Pr", "1d", "1/3", "2/3", 0.5], ["Mn", "3j", 0.4469, 0.2123, 0], ["Cu", "3j", 0.0875, 0.7073, 0], ["Cu", "3k", 0.0377, 0.283, 0.5], ["Cu", "3k", 0.5056, 0.4556, 0.5], ["As", "1f", "2/3", "1/3", 0.5], ["As", "3j", 0.0801, 0.4495, 0], ["As", "3k", 0.2493, 0.2141, 0.5]], "relaxed_in": "r²SCAN", "starting_structure": "a measured one from the Crystallography Open Database"}, "values": {"filled_shells": {"Pr 5d": {"electrons_per_atom": 2.3, "centre_eV": -3.68, "lower_mark_eV": null, "upper_mark_eV": -1.0}, "Mn 3d": {"electrons_per_atom": 5.5, "centre_eV": -3.73, "lower_mark_eV": -5.3, "upper_mark_eV": -1.8}, "Cu 3d": {"electrons_per_atom": 9.7, "centre_eV": -3.65, "lower_mark_eV": -5.0, "upper_mark_eV": -2.4}, "As 4s": {"electrons_per_atom": 1.6, "centre_eV": -12.23, "lower_mark_eV": -13.1, "upper_mark_eV": -6.9}, "As 4p": {"electrons_per_atom": 4.2, "centre_eV": -4.36, "lower_mark_eV": -6.8, "upper_mark_eV": -1.2}}, "states_at_the_fermi_level_per_eV_per_atom": 0.084, "mean_states_per_eV_per_atom_in_ranges_from_the_fermi_level": {"−1.5 to 0 eV": 0.3, "−0.3 to 0 eV": 0.095, "0 to 0.3 eV": 0.11, "0 to 1.5 eV": 0.43}, "shares_at_the_fermi_level_percent": {"As 4p": 33, "Pr 5d": 20, "Mn 3d": 19, "Cu 3d": 16, "As 4s": 2, "the rest": 11}, "states_at_the_fermi_level_per_eV_per_atom_of_its_element": {"Pr 5d": 0.17, "Mn 3d": 0.11, "Cu 3d": 0.032, "As 4s": 0.005, "As 4p": 0.083}}, "ground_state": {"method": "r²SCAN", "program": "our DFT code", "energy_above_hull_meV_per_atom": 31, "magnetic_order_without_4f_moments": "ferrimagnetic", "kind_of_order_is_decided_in_this_method": false}, "notes_on_the_results": {"notes": ["Part of Pr 5d lies far down, among the s bands, which pull its lower mark down to −9.7 eV, so that isn't given as a value.", "Within 1.5 eV of the Fermi level the density of states, per eV and atom and averaged over about 0.1 eV, is highest (0.81) at the upper end of that range. Within 1.5 eV of the Fermi level it is lowest (0.083) at −0.05 eV.", "The remaining notes are on the crystal's structure and ground state.", "The magnetic order is undecided, since the lowest states are too close to rank with confidence.", "In its magnetic order, a distortion shifts atoms by up to 0.03 Å, which is averaged out in the structure that is given."]}, "run_times": {"this_property": ["Our DFT code, r²SCAN single point with density of states (21 atoms, 144 k-points, 1,088-point k-mesh for the density of states, spin-polarised): 12 min on 16 vCPUs (AMD EPYC)."]}}